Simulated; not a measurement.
{"film": "amorphous In–Ga oxide (In:Ga = 3:1)", "defect": "an oxygen vacancy", "method": "Plane-wave PAW DFT in VASP 6.6.1, with the potentials In_d, Ga_d_GW, Zn, O and H, at 450 eV, in a periodic amorphous cell of about 72 metal atoms, made self-consistent at the one k-point (¼, ¼, ¼). Each run begins with a rough one in PBEsol, which in a charged cell gives a BRMIX warning, as it starts from neutral atoms. Every run is a single point at a structure that r²SCAN relaxed in our DFT code, in a cell that a learned potential had quenched. A defect's structure is a minimum from a search about one site. It needn't be the lowest there, nor its charge the stable one. The cell has one defect for about 100 O, and a uniform background cancels any charge. Its O are matched to the perfect film's by the least movement, which also names any vacant site, and a distance from the defect is from the nearest of that site and its H. r²SCAN and LAK are meta-GGAs, and HSE06 is a screened hybrid. A quadrupole coupling, as NMR sees it, is C_Q = eQV_zz/h, where V_zz is the largest principal value in size of the electric field gradient at the nucleus, with the atoms at rest and no spin. η is that tensor's asymmetry, from 0 to 1, and near 1 the sign of C_Q means little. Q is 2.85783 for ²H, −25.58 for ¹⁷O, 772 for ¹¹⁵In, 107 for ⁷¹Ga and 122 for ⁶⁷Zn, in mb (Pyykkö, Mol. Phys. 116, 1328, 2018), the last good to 8%. The cores are frozen, so their polarisation is left out. The atoms described are any H, any hydroxyl's O, the nearest metal to any H on metal and, where electrons are trapped, the nearby metal or pair of metals whose spheres gain most s electrons in r²SCAN. Beside an H, those must also match the metals that hold the electrons in our DFT code. If that leaves no O or no metal, the most changed one is added, which is that within 4 Å whose 1s level the defect moves most, up or down. In, Ga and Zn count as bonded to O within 2.65, 2.35 and 2.5 Å, and to H within 2.45, 2.2 and 2.25, and H to O within 1.3.", "film's_making": "The film is modelled by 8 cubic, periodic and stoichiometric cells of 180 atoms, with no surface and no hydrogen of their own. A learned potential cooled each from a melt, at 10 K/ps from 1,900 to 700 K, at no pressure. r²SCAN relaxed the cells to zero pressure, though a cube keeps a shear stress of about 1 GPa, and aged them: it put a vacancy (neutral, and +2) or a proton at each O, or a hydride beside each metal atom, relaxed, undid that and relaxed again, and kept any form that was over 0.04 eV lower with no O–O or metal–metal bond. A wider search can still find lower ones. A sputtered or ALD film isn't made so, and its structure may differ.", "known_errors": "Against PySCF's r²SCAN with all electrons in 11 small molecules, the gradients at In, Ga and Zn were on average 10 to 12% too small with the usual potentials, and 2 to 4% with semicore ones, which free the next s and p shells. With either they were about 4% too small at O, and 3% too large at H. In four cells of amorphous InGaZnO₄, semicore potentials raised In's by 10%, Ga's by 9% and Zn's by 4%. No value here is corrected for that. In five defects' cells with the usual potentials, a cutoff of 600 eV or four k-points moved an element's in r²SCAN by under 1% on average. No larger cell was tried, and no second code has repeated a film.", "lab_check": "Against seven measured couplings of Zn, Ga and O in crystalline oxides and hydroxides, r²SCAN's median miss was 20%, which misses our bar of 15%, LAK's 20% and HSE06's 18%. r²SCAN's were 20 to 26% too small at three Ga, 43% at the one Zn, and up to 17% too large at three O. With semicore potentials, which we tried afterwards, its median miss was 18%. We found none at In or H, or in a film.", "series": "Quadrupole couplings: oxygen vacancies in amorphous In–Ga oxide (In:Ga = 3:1)", "cell": {"name": "cell 2, site 136", "atoms_with_no_defect": "In54 Ga18 O108", "side_Å": 13.36, "film's_density_g/cm³": 6.51}, "charge": "+2", "metals_about_the_vacant_site_in_the_perfect_film": "In3Ga", "atoms_within_4_Å_of_the_defect_or_described_below,_by_their_numbers_in_this_cell,_xyz_in_Å": "the vacant site: 0.00 0.00 0.00; O 77: -1.46 -0.78 -0.60; O 107: 0.93 1.19 -1.20; Ga 63: -0.04 -0.29 -1.91; In 12: -0.32 -2.18 0.57; O 114: 1.11 -1.63 -1.29; In 9: -2.10 1.24 -0.44; In 51: 1.34 0.34 2.10; O 140: 1.32 -1.68 1.56; O 166: -1.82 1.85 1.51; O 117: -1.43 1.03 -2.51; O 129: -0.41 0.26 3.29; O 80: 0.73 2.46 2.19; O 172: 3.19 0.49 1.11; In 41: 2.98 1.53 -0.65; O 136: -1.79 -2.03 2.10; O 155: -1.30 3.26 -0.64; In 40: -0.03 2.70 -2.44; O 108: -1.05 -3.38 -0.90; O 115: -0.59 -1.42 -3.43; Ga 58: -2.31 0.77 2.97; Ga 67: -0.94 3.54 1.29", "about_this_form": ["The film doesn't go back once this defect is undone, so its changes include a lasting rearrangement."], "nuclei": [{"nucleus": "¹⁷O of atom 117", "is": "the most changed O within 4 Å", "neighbours_(and_how_many_O_each_metal_has)": "Ga at 2.01 Å (5 O), In at 2.18 Å (6 O), In at 2.18 Å (5 O), In at 2.19 Å (6 O)", "from_the_defect_Å": 3.07, "in_the_perfect_film": "Ga at 1.90 Å (4 O), In at 2.24 Å (5 O), In at 2.24 Å (6 O), In at 2.30 Å (6 O)", "moved_from_there_Å": 0.54, "in_the_perfect_film_in_r²SCAN": {"C_Q_MHz": -2.01, "η": 0.95}, "C_Q_MHz": {"r²SCAN": -1.8, "LAK": 1.68, "HSE06": -1.97}, "η": {"r²SCAN": 0.93, "LAK": 0.95, "HSE06": 0.79}}, {"nucleus": "¹¹⁵In of atom 51", "is": "the most changed metal within 4 Å", "neighbours": "O at 2.10, 2.10, 2.12, 2.17 and 2.21 Å; nearest metal In at 3.17 Å", "from_the_defect_Å": 2.52, "in_the_perfect_film": "O at 2.11, 2.13, 2.14, 2.20, 2.27 and 2.27 Å; nearest metal In at 3.11 Å", "moved_from_there_Å": 0.32, "in_the_perfect_film_in_r²SCAN": {"C_Q_MHz": 214, "η": 0.39}, "C_Q_MHz": {"r²SCAN": 304, "LAK": 299, "HSE06": 320}, "η": {"r²SCAN": 0.46, "LAK": 0.47, "HSE06": 0.47}}], "other_atoms_within_4_Å": {"columns": "the atom (and its neighbours), its distance from the defect in Å, C_Q in MHz in the perfect film in r²SCAN, the same here in r²SCAN, LAK and HSE06, and η here in r²SCAN", "rows": ["O 77 (In3Ga, was In4) 1.76 2.44 1.53 1.42 1.63 0.56", "O 107 (In2Ga, was In3Ga) 1.93 -2.55 -4.04 -3.83 -4.24 0.58", "Ga 63 (5 O, was 4 O) 1.94 16.0 21.8 22.0 22.6 0.27", "In 12 (5 O) 2.27 217 -376 -373 -395 0.73", "O 114 (In3Ga) 2.36 -3.03 -2.87 -2.73 -2.98 0.19", "In 9 (5 O, was 6 O) 2.48 204 -140 -138 -149 0.58", "O 140 (In3) 2.65 -3.02 5.04 4.69 5.28 0.47", "O 166 (InGa2) 3.00 6.43 6.03 5.63 6.27 0.20", "O 129 (In3Ga) 3.33 2.73 2.38 2.22 2.57 0.75", "O 80 (In3Ga, was In3) 3.38 2.26 -1.93 -1.91 -1.89 0.39", "O 172 (In3) 3.41 5.56 6.16 5.74 6.46 0.40", "In 41 (5 O) 3.42 354 -192 -190 -202 0.86", "O 136 (In4) 3.43 1.71 2.79 2.66 2.91 0.84", "O 155 (In3Ga) 3.57 2.34 -1.85 -1.81 -1.88 0.54", "In 40 (6 O) 3.64 113 68 66 71 0.80", "O 108 (In4) 3.65 1.94 1.60 1.51 1.68 0.55", "O 115 (In3Ga, was In4) 3.76 4.41 3.59 3.34 3.80 0.48", "Ga 58 (5 O) 3.84 12.2 17.3 17.5 17.7 0.61", "Ga 67 (5 O, was 4 O) 3.88 29.9 -25.4 -25.6 -26.3 0.39"]}, "run_times": ["r²SCAN ground state, with core levels and field gradients, in VASP, 2 runs (179 to 180 atoms): 739 to 1,031 s each on 16 vCPUs (AMD EPYC).", "LAK ground state, with core levels and field gradients, in VASP (179 atoms): 1,141 s on 16 vCPUs (AMD EPYC).", "HSE06 ground state, with core levels and field gradients, in VASP (179 atoms): 2,982 s on 16 vCPUs (AMD EPYC)."]}